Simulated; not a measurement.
{"material": "amorphous Ge₂₄Te₄₄Se₃₂", "nominal_atomic_percent": {"Ge": 24.0, "Se": 32.0, "Te": 44.0}, "how_its_cells_were_made": "A learned potential (a NEP) cooled 6 melts of about 100 atoms (starting temperature 1200 K) at 0.7 K/ps, under 0.3 GPa, and another, PET-MAD, annealed them. VASP, in r²SCAN+rVV10 without spin, then relaxed each glass's atoms and volume at 0 K. The melts were cooled under a load, which was chosen to bring six trial glasses near their measured densities. So fast a quench leaves more disorder than a real glass has, and the composition may really crystallise or unmix.", "cells": 6, "density": {"method": "The volume that VASP's r²SCAN+rVV10 gave after the learned potential's quench.", "known_error": "It was about 4% under the measured density in 32 chalcogenide glasses and films.", "g_per_cm3": 4.91}, "thermal_conductivity": {"method": "Calculated by the harmonic theory of Allen and Feldman, in r²SCAN+rVV10 without spin, by our plane-wave PAW DFT code. That relaxed each cell's atoms again at its volume, to 0.003 eV/Å, and found its force constants by perturbation theory, at 300 eV and Γ. They were interpolated to 4×4×4 wavevectors, with the long-ranged forces of the Born charges. Those forces are left out in cells 2 and 3, where the filled and empty levels at that k-point, which may be a defect's, lie within 0.5 eV, and the levels there are smeared by 0.05 eV. A mode's diffusivity sums its couplings to the others by the heat flux, and we gave that sum's delta function a Gaussian's standard deviation of 0.32 meV, which is four spacings of the lower half of the modes. The modes have Bose–Einstein statistics, and the structure is frozen at every temperature. Anharmonicity, the long free paths of sound waves, any electrons' heat and a film's interfaces are left out.", "known_error": "It usually reads low, and it failed its check on changes. For about 35 chalcogenide glasses and films at room temperature, it gave a median of about 0.75 of the measured value, and 0.6 to 1.15 for eight in ten. Most bulk selenides read about 0.7, as did Ge₂Sb₂Te₅, the best-measured film, while one laboratory's films and two Te-rich glasses mostly read high. It followed the changes among bulk Ge–Ga–Se glasses, but among like tellurides it did worse than assuming none. Other temperatures are unchecked, and many such glasses soften or crystallise below 600 K.", "numerical_tests": "In tests on about ten chalcogenide cells, another k-point moved the value at 300 K by up to 4%, and the recommended 500 eV by about 1% at most. Leaving out the Born charges' forces lowered it by 2 to 6%. VASP's force constants, with our own sum, gave 7% more in one cell. Twice the atoms moved GeSe₂'s by −1 ± 3%.", "at_300_k_w_per_m_k": 0.128, "its_standard_error_over_the_cells": 0.004, "by_cell_at_300_k_w_per_m_k": {"1": 0.146, "2": 0.126, "3": 0.132, "4": 0.122, "5": 0.124, "6": 0.116}, "thermal_diffusivity_at_300_k_mm2_per_s": 0.107, "by_temperature_w_per_m_k": {"100 K": 0.119, "150 K": 0.124, "200 K": 0.126, "250 K": 0.127, "300 K": 0.128, "400 K": 0.128, "500 K": 0.128, "600 K": 0.129}}, "minimum_thermal_conductivity": {"method": "Cahill and Pohl's formula, for comparison, with the speeds of sound from Voigt's averages of VASP's r²SCAN+rVV10 elastic constants. For those a learned potential proposed how the ions follow a strain.", "known_error": "It reads high. For about 35 chalcogenides, the value at 300 K was a median 1.3 times the measured one, and 1.1 to 2.1 for eight in ten. Such cells' Young's moduli average about 14% under the measured ones, so the speeds are probably a little low.", "longitudinal_and_transverse_speeds_km_per_s": [2.19, 1.18], "at_300_k_w_per_m_k": 0.24, "at_high_temperature_w_per_m_k": 0.24}, "thermodynamics": {"method": "Our harmonic sums over the same r²SCAN+rVV10 modes of our DFT code, at constant volume.", "known_error": "They weren't checked against measurements. They leave out anharmonicity, expansion, the glass transition and the configurational entropy.", "heat_capacity_j_per_g_k": {"100 K": 0.188, "150 K": 0.217, "200 K": 0.231, "250 K": 0.238, "300 K": 0.242, "400 K": 0.246, "500 K": 0.249, "600 K": 0.25}, "vibrational_entropy_at_300_k_j_per_k_and_mole_of_atoms": 44.8, "zero_point_energy_mev_per_atom": 23.3}, "vibrations": {"method": "Our sums over the same harmonic r²SCAN+rVV10 modes and Allen–Feldman diffusivities of our DFT code, with the cells pooled. A participation ratio is 1 where all atoms share a mode's energy equally.", "known_error": "They weren't checked against measurements. In four cells of various glasses, VASP's wavenumbers agreed within about 5 cm⁻¹ (root mean square). So small a cell describes the lowest band poorly, and overstates a localised mode's participation ratio.", "columns": ["per cent of the modes", "their mean diffusivity in mm²/s", "per cent of the conductivity at 300 K", "their mean participation ratio at Γ", "per cent of the infrared intensity at Γ, by the Born charges of cells 1, 4, 5 and 6"], "by_wavenumber_per_cm": {"0 to 20": [3.3, 0.421, 13.6, 0.32, 0.4], "20 to 40": [10.6, 0.261, 27.0, 0.42, 2.0], "40 to 60": [13.1, 0.185, 23.5, 0.44, 3.9], "60 to 80": [13.5, 0.136, 17.8, 0.42, 5.2], "80 to 100": [10.9, 0.089, 9.3, 0.38, 5.2], "100 to 120": [6.1, 0.048, 2.8, 0.26, 4.3], "120 to 140": [3.8, 0.025, 0.9, 0.15, 3.7], "140 to 160": [5.6, 0.02, 1.0, 0.13, 5.1], "160 to 180": [5.9, 0.014, 0.8, 0.1, 3.6], "180 to 200": [4.1, 0.01, 0.4, 0.09, 5.3], "200 to 220": [4.2, 0.011, 0.4, 0.07, 7.9], "220 to 240": [5.0, 0.014, 0.6, 0.08, 13.7], "240 to 260": [4.8, 0.024, 1.0, 0.1, 18.8], "260 to 280": [4.1, 0.018, 0.6, 0.09, 10.6], "280 to 300": [3.8, 0.013, 0.4, 0.09, 8.1], "300 to 320": [1.1, 0.003, 0.0, 0.05, 2.2]}}, "dielectric_response": {"method": "Perturbation theory in r²SCAN+rVV10 by our DFT code, on one shifted k-point, with the ions' part from the harmonic modes at Γ. One soft mode can dominate that part in a cell, so these are medians over cells 1, 4, 5 and 6.", "known_error": "These weren't checked against measurements, and defect levels in a quenched cell's gap can inflate them. In 99 chalcogenide cells the electronic constant was a median 6% above that of a method in VASP, and the static one 9%. In cells 1, 4, 5 and 6, the program warned that the k-points may be too few for this response.", "electronic_dielectric_constant": 10.4, "static_dielectric_constant": 16.2, "mean_born_charges_e": {"Ge": 2.38, "Se": -1.58, "Te": -0.14}}, "run_times": ["r²SCAN+rVV10 relaxation, perturbation theory with a field and Allen–Feldman sums in our DFT code, 4 runs (100 atoms): 2,598 to 3,252 s each on 16 vCPUs (AMD EPYC).", "r²SCAN+rVV10 relaxation, perturbation theory and Allen–Feldman sums in our DFT code, 2 runs (100 atoms): 2,753 to 3,053 s each on 16 vCPUs (AMD EPYC)."]}